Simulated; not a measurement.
{"formula": "Ba2CrO4", "space_group": "P2_1/m", "property": "magnetic ground state among collinear orders", "method": {"name": "r²SCAN+U (U = 1 eV on Cr)", "program": "dft", "known_error": "On oxides and halides with a U in our tests, it told rightly whether a magnet has a net moment or is an antiferromagnet in 158 of 184, missed measured ordered moments by 0.3 μB on average, and gave an order to 10 of 11 that really have none. Its competing phases and elements may have used any of our builds. Put on one zero, their energies agreed within 0.13 meV per atom in nine of ten, but about one magnetic run in fifty ended in another state."}, "notes": ["The moments are spins alone, and a site's is that within a sphere whose radius is about 0.4 of its atom's shortest bond.", "In our tests on oxides, the gap in r²SCAN with a U missed measured ones by 0.5 eV on average, and was about as often too wide as too narrow."], "caution": "Some of these results are doubtful; see the notes after them.", "values": {"magnetic_order": "antiferromagnetic", "kind_of_order_is_decided_in_this_method": false, "net_moment_μB_per_formula_unit": 0.0, "site_moments_μB": {"Cr": [1.49, -1.49]}, "list_of_orders": [{"order": "spins opposed in none of the Cr–Cr pairs at 4.77 Å, all at 5.23 Å and none at 5.53 Å", "energy_meV_per_magnetic_atom": -0.5}, {"order": "the ground state's order (spins opposed in all of the Cr–Cr pairs at 4.77 Å, all at 5.23 Å and none at 5.53 Å)", "energy_meV_per_magnetic_atom": -0.5}, {"order": "spins opposed in half of the Cr–Cr pairs at 4.77 Å, half at 5.23 Å and none at 5.53 Å", "energy_meV_per_magnetic_atom": -0.2}, {"order": "parallel spins", "energy_meV_per_magnetic_atom": 0}]}, "structure": {"cell": {"a": 5.534, "b": 5.999, "c": 7.559, "beta": 106.63}, "sites": [["Ba", "2e", 0.1264, 0.25, 0.1155], ["Ba", "2e", 0.7939, 0.25, 0.5021], ["Cr", "2e", 0.3773, 0.25, 0.7445], ["O", "2e", 0.3015, 0.25, 0.4925], ["O", "2e", 0.7078, 0.25, 0.8279], ["O", "4f", 0.2093, 0.0178, 0.7893]], "relaxed_in": "r²SCAN+U (U = 1 eV on Cr)", "starting_structure": "a calculated one from the Alexandria database"}, "ground_state": {"method": "r²SCAN+U", "program": "dft", "energy_above_hull_meV_per_atom": 76}, "notes_on_the_results": {"notes": ["By their coarse meshes of k-points, the list's energies can be several meV off.", "The lowest orders that were compared lie within 1 meV per magnetic atom of each other, so in this method the crystal would order only below about 10 K, if at all, unless other pairs of spins couple more strongly.", "The crystal lies 76 meV per atom above another structure of this formula, one from the Materials Project in space group Pnma.", "The magnetic order is undecided, since the lowest states are too close to rank with confidence. One of them has a net moment of 2.0 μB per formula unit, and the values are for another. Spins are opposed in all of the Cr–Cr pairs at 4.77 Å and in all at 5.23 Å. The spins form alternating (001) layers, 3.5 to 3.7 Å apart.", "This is the lowest state found from 11 collinear starts. The list's distances and energies, per Cr, are from rougher runs with fewer k-points, on the structure relaxed from parallel spins. With the full k-points, and relaxed only where that promised a gain, this state lies 0.5 meV per Cr below parallel spins. Relaxing this order promised next to no gain, so its structure is the one to which the parallel start relaxed. The order that is lowest in the list has no final run to set against this one, so the pattern of the opposed spins is in doubt. The gap depends on the order: in r²SCAN+U and on the same k-points, another state, with a net moment of 2.0 μB per formula unit, has a gap that is 0.11 eV narrower. In the rougher runs, an opposed order at +0.5 meV per Cr has a gap in r²SCAN+U that is 0.20 eV wider than parallel spins'. The list leaves out further states, from 0.0 up.", "The electrons with a U may settle in several states, and this is the lowest that a search found in this cell."]}}